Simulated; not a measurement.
{"material": "amorphous SiO₂/largely crystalline HfO₂ with an oxide layer of 50% La and 50% Mo", "family": "dipole layers between amorphous silica and largely crystalline hafnia", "design": {"dopant": "La", "codopant": "Mo", "share": 50}, "added_cations_1e14_per_cm2": {"La": 3.63, "Mo": 3.63}, "method": "Learned potentials made this structure. NEP89 quenched the two films, and PET-MAD relaxed them, and then, with every mass set to 25 u, melted the middle of the stack at 5000 K, held it at 3200 K for 4.5 ps, cooled it to 1400 K in 9 ps and then to 100 K, and relaxed it. r²SCAN at 500 eV (PAW, Γ point, dipole correction) then relaxed it for up to 12 steps, towards 0.12 eV/Å. Atoms tagged 0 stayed where the potentials put them, and those tagged 2 moved as one body. The undoped stacks' and crystalline oxides' values were calculated beforehand in the DFT code, with the same PAW files. A threshold shift is the vacuum step of a blank, which is the same stack with a layer of HfO₂, less this stack's.", "check_against_measurements": "This method missed its check: for six elements, differences between mean shifts were 0.32 V off, where 0.25 was allowed and predicting no change gives 0.44. That supports a large change's direction, and not its size. The other quantities are unchecked. No measured shift was compared for Mo.", "limits": "There is no silicon channel, gate metal or fixed charge, and the layer was put at the interface by hand. The potentials have no explicit long-range electrostatics. PET-MAD's energies favour large dipoles more than r²SCAN's do, so it probably exaggerates differences between layers. The slab's free faces can set its gap. The melt's height is fixed by an assumed volume for each oxide, which the added thickness mostly repeats.", "note": "This is one small glass. Its step scatters from glass to glass by 0.6 to 1.2 V, depending on the layer, so only the mean of many is a prediction. A state's shares are as the DFT code divides it among the atoms, and another division would give other shares.", "zero_of_the_shifts": "The blank only adds HfO₂ to HfO₂, which should shift nothing, yet its vacuum step lies 0.26 ± 0.05 V from that of the stack with no layer, for an unknown cause. So the zero of these shifts is unsure by about that much, and those from the blank were mostly more negative than the measured ones.", "threshold_shift_of_all_cells_V": {"mean": -0.446, "standard_error": 0.066, "cells": 127, "mean_from_the_stack_with_no_layer": -0.179}, "r2SCAN": {"vacuum_step_hafnia_less_silica_eV": -1.847, "slab_gap_eV": 2.505, "highest_filled_state_shares": {"O": 0.94, "Si": 0.04, "Hf": 0.0, "Mo": 0.0, "La": 0.02}, "lowest_empty_state_shares": {"O": 0.37, "Si": 0.0, "Hf": 0.04, "Mo": 0.58, "La": 0.01}, "threshold_shift_V": 0.172, "largest_force_left_eV_per_angstrom": 0.2, "dopants": {"La": {"effective_coordination_number": 5.36, "oxygen_bond_angstrom": 2.421, "share_of_its_oxygens_on_Si": 0.29, "share_of_its_oxygens_on_Hf": 0.62}, "Mo": {"effective_coordination_number": 4.36, "oxygen_bond_angstrom": 1.837, "share_of_its_oxygens_on_Si": 0.2, "share_of_its_oxygens_on_Hf": 0.65}}, "Si_O_Si_bridges": 42, "oxygens_on_one_Si": 12, "O_O_bonds": 0}, "structure_from_the_learned_potentials": {"cell_angstrom": [10.5, 10.5, 30.0], "elements": "O O O Si O O O Si Si Si O O O O Si O O O O O O O O O O Si Si O O O Si Si O Si O O Si O O O Si Si Si O Si O O Si O O O O O O O O Si O Si O O Si Si O Si O Si Si O Si O O O Hf O O Hf O O Hf O O O Hf O O Hf Hf Hf O O Hf Hf O O O Hf Hf O O O O O O O Hf O Hf Hf Hf O O O O O O O Hf O O Hf O O Hf O Hf O O O Hf Hf O Hf O O O O O O O O Hf Hf O Mo O O O O O O O O La La Mo O La O La O O O O O O Mo O Mo O", "tags": "10011101101011011000001010011010111000100000101001110010001011000011011122122111111212222111221121222212211112121222111122112111111121211222212111111111111111111111111111", "positions_angstrom": [[0.21, 8.612, 14.775], [8.244, 7.063, 5.068], [1.873, 1.411, 6.888], [4.618, 1.661, 16.318], [5.756, 2.443, 17.35], [2.553, 6.093, 9.962], [1.326, 9.439, 7.157], [6.819, 5.416, 10.897], [10.091, 2.879, 9.451], [7.905, 9.722, 8.364], [8.99, 2.407, 12.952], [9.821, 8.393, 6.347], [8.012, 0.881, 17.369], [2.33, 1.19, 11.165], [4.308, 3.884, 6.277], [4.766, 0.279, 10.602], [5.955, 2.486, 9.593], [9.495, 9.501, 8.693], [7.973, 9.884, 5.153], [5.726, 4.216, 5.553], [7.394, 2.097, 5.421], [3.8, 10.243, 7.382], [1.708, 3.278, 12.61], [7.485, 3.846, 7.47], [7.368, 5.712, 9.382], [7.238, 3.66, 5.857], [0.405, 1.994, 6.637], [1.029, 3.152, 10.09], [7.506, 4.036, 11.479], [1.698, 5.361, 7.624], [3.701, 5.98, 11.143], [2.68, 9.256, 8.004], [3.553, 3.516, 10.559], [3.233, 10.404, 10.886], [9.066, 2.096, 10.411], [7.784, 0.582, 7.483], [1.443, 4.853, 6.093], [3.001, 4.612, 5.582], [4.443, 2.545, 15.026], [8.394, 4.509, 5.079], [8.338, 4.94, 8.328], [3.43, 1.327, 7.277], [1.965, 6.646, 8.563], [0.536, 7.417, 8.62], [6.166, 0.96, 10.284], [4.382, 4.26, 7.881], [9.495, 4.362, 9.281], [0.031, 8.687, 7.749], [7.431, 8.528, 7.325], [2.567, 9.623, 9.607], [4.174, 7.487, 11.484], [3.074, 2.368, 20.409], [0.649, 3.451, 6.0], [0.347, 5.81, 5.29], [7.006, 10.199, 9.619], [4.195, 2.248, 6.19], [9.213, 5.822, 5.605], [9.158, 5.789, 7.232], [9.29, 2.385, 14.542], [9.852, 1.128, 5.757], [2.898, 5.485, 12.447], [2.191, 2.779, 11.16], [8.248, 0.815, 5.929], [3.086, 7.684, 7.944], [8.273, 8.459, 5.91], [10.147, 2.132, 8.032], [4.056, 8.351, 12.854], [4.512, 3.238, 9.232], [3.798, 1.894, 8.749], [8.079, 2.513, 11.636], [3.263, 9.654, 12.323], [5.185, 5.304, 10.71], [9.178, 1.037, 22.656], [5.254, 9.874, 23.357], [5.608, 5.578, 13.765], [3.98, 2.731, 24.554], [5.453, 6.194, 23.044], [8.621, 2.413, 19.357], [0.0, 10.4, 20.674], [2.341, 4.255, 20.664], [7.849, 4.967, 19.814], [6.47, 4.94, 17.169], [1.255, 1.088, 18.74], [2.874, 7.757, 24.3], [8.005, 9.992, 19.633], [1.086, 4.407, 22.861], [5.347, 2.661, 23.014], [7.808, 0.994, 24.192], [0.416, 6.403, 22.844], [5.606, 9.323, 21.331], [10.205, 2.515, 17.269], [6.505, 0.379, 20.568], [2.634, 4.41, 24.163], [3.435, 9.712, 24.749], [8.996, 3.805, 22.324], [7.246, 6.839, 22.084], [0.015, 2.605, 23.121], [4.635, 2.407, 19.132], [6.053, 8.143, 23.846], [6.902, 5.982, 24.541], [3.84, 4.314, 22.518], [6.368, 4.38, 22.637], [3.911, 7.734, 18.455], [8.768, 9.515, 24.154], [1.179, 8.352, 23.391], [7.792, 6.44, 16.649], [0.819, 6.339, 17.51], [3.67, 7.925, 20.465], [9.479, 3.935, 20.369], [8.029, 7.616, 23.715], [1.35, 5.605, 15.047], [9.176, 2.664, 24.673], [2.893, 9.717, 20.742], [1.503, 2.74, 24.726], [1.604, 6.166, 24.605], [1.158, 0.748, 23.185], [3.382, 1.758, 17.478], [7.394, 6.793, 20.125], [8.153, 9.865, 14.544], [5.278, 0.425, 19.056], [10.265, 9.844, 22.592], [3.907, 7.784, 22.642], [10.259, 5.829, 20.971], [1.833, 0.798, 20.626], [6.191, 0.051, 24.932], [4.887, 5.932, 18.145], [9.524, 7.97, 22.246], [0.646, 2.687, 21.096], [2.302, 6.316, 20.836], [9.477, 0.626, 18.788], [7.796, 2.978, 17.248], [9.001, 4.822, 17.045], [7.94, 4.308, 24.039], [3.75, 5.849, 16.549], [6.471, 0.933, 22.627], [10.157, 1.073, 15.036], [7.915, 2.65, 15.346], [6.701, 2.747, 24.522], [9.332, 6.04, 24.051], [3.857, 0.935, 22.678], [4.059, 6.022, 24.563], [0.424, 4.434, 16.527], [2.733, 1.13, 24.325], [2.089, 0.109, 15.929], [0.46, 6.668, 19.292], [3.33, 7.749, 14.148], [8.253, 6.417, 14.536], [5.689, 8.468, 13.255], [6.928, 1.387, 11.652], [10.444, 10.273, 17.195], [0.823, 4.54, 19.219], [5.774, 2.373, 20.759], [10.143, 3.776, 14.714], [3.556, 4.5, 14.589], [2.426, 7.792, 16.165], [1.391, 1.384, 16.84], [4.956, 0.127, 16.069], [6.46, 9.6, 17.282], [7.255, 6.565, 11.972], [0.532, 5.129, 13.009], [1.343, 8.132, 19.395], [5.31, 6.564, 20.429], [1.821, 2.996, 16.035], [6.253, 7.431, 15.604], [6.672, 7.26, 18.251], [9.28, 7.231, 19.104], [6.629, 6.952, 13.815], [8.67, 8.392, 16.663], [9.539, 9.643, 15.533], [3.904, 4.435, 19.211]]}, "structure_after_r2SCAN": {"cell_angstrom": [10.5, 10.5, 30.0], "elements": "O O O Si O O O Si Si Si O O O O Si O O O O O O O O O O Si Si O O O Si Si O Si O O Si O O O Si Si Si O Si O O Si O O O O O O O O Si O Si O O Si Si O Si O Si Si O Si O O O Hf O O Hf O O Hf O O O Hf O O Hf Hf Hf O O Hf Hf O O O Hf Hf O O O O O O O Hf O Hf Hf Hf O O O O O O O Hf O O Hf O O Hf O Hf O O O Hf Hf O Hf O O O O O O O O Hf Hf O Mo O O O O O O O O La La Mo O La O La O O O O O O Mo O Mo O", "tags": "10011101101011011000001010011010111000100000101001110010001011000011011122122111111212222111221121222212211112121222111122112111111121211222212111111111111111111111111111", "positions_angstrom": [[0.401, 8.664, 14.541], [8.244, 7.063, 5.068], [1.873, 1.411, 6.888], [4.738, 1.711, 16.061], [5.836, 2.539, 17.085], [2.55, 6.111, 9.962], [1.326, 9.439, 7.157], [6.823, 5.475, 10.815], [10.087, 2.882, 9.442], [7.905, 9.722, 8.364], [9.063, 2.6, 12.805], [9.821, 8.393, 6.347], [8.078, 0.955, 17.262], [2.346, 1.203, 11.154], [4.308, 3.884, 6.277], [4.781, 0.282, 10.581], [5.963, 2.485, 9.573], [9.495, 9.501, 8.693], [7.973, 9.884, 5.153], [5.726, 4.216, 5.553], [7.394, 2.097, 5.421], [3.8, 10.243, 7.382], [1.787, 3.322, 12.604], [7.485, 3.846, 7.47], [7.372, 5.775, 9.312], [7.238, 3.66, 5.857], [0.405, 1.994, 6.637], [1.005, 3.146, 10.124], [7.458, 4.081, 11.384], [1.698, 5.361, 7.624], [3.742, 6.04, 11.095], [2.68, 9.256, 8.004], [3.558, 3.532, 10.531], [3.247, 10.418, 10.875], [9.002, 2.098, 10.328], [7.784, 0.582, 7.483], [1.443, 4.853, 6.093], [3.001, 4.612, 5.582], [4.518, 2.608, 14.79], [8.394, 4.509, 5.079], [8.338, 4.94, 8.328], [3.43, 1.327, 7.277], [1.965, 6.646, 8.563], [0.536, 7.417, 8.62], [6.181, 0.969, 10.285], [4.382, 4.26, 7.881], [9.498, 4.372, 9.277], [0.031, 8.687, 7.749], [7.431, 8.528, 7.325], [2.565, 9.63, 9.607], [4.247, 7.546, 11.393], [3.132, 2.517, 20.089], [0.649, 3.451, 6.0], [0.347, 5.81, 5.29], [7.026, 10.205, 9.63], [4.195, 2.248, 6.19], [9.213, 5.822, 5.605], [9.158, 5.789, 7.232], [9.37, 2.451, 14.385], [9.852, 1.128, 5.757], [2.997, 5.549, 12.42], [2.212, 2.793, 11.158], [8.248, 0.815, 5.929], [3.086, 7.684, 7.944], [8.273, 8.459, 5.91], [10.147, 2.132, 8.032], [4.182, 8.389, 12.782], [4.52, 3.235, 9.221], [3.798, 1.894, 8.749], [8.058, 2.577, 11.559], [3.311, 9.667, 12.312], [5.198, 5.345, 10.639], [9.206, 1.15, 22.369], [5.282, 9.986, 23.07], [5.775, 5.65, 13.674], [4.009, 2.844, 24.267], [5.482, 6.307, 22.757], [8.699, 2.576, 19.15], [0.099, 10.504, 20.43], [2.481, 4.454, 20.285], [8.297, 5.494, 19.697], [6.671, 5.019, 17.076], [1.452, 1.045, 18.545], [2.902, 7.869, 24.013], [8.135, 9.945, 19.471], [1.114, 4.52, 22.574], [5.376, 2.774, 22.727], [7.836, 1.107, 23.905], [0.444, 6.516, 22.557], [5.704, 9.448, 21.035], [10.384, 2.453, 17.15], [6.648, 0.518, 20.282], [2.662, 4.522, 23.876], [3.463, 9.824, 24.462], [9.066, 3.974, 22.024], [7.271, 6.962, 21.822], [0.044, 2.718, 22.834], [4.734, 2.528, 18.875], [6.081, 8.255, 23.558], [6.93, 6.094, 24.254], [3.868, 4.427, 22.231], [6.396, 4.492, 22.35], [4.484, 8.128, 18.095], [8.796, 9.628, 23.867], [1.208, 8.464, 23.104], [8.075, 6.496, 16.446], [0.785, 6.53, 17.176], [3.992, 8.213, 20.058], [9.624, 4.113, 20.067], [8.057, 7.728, 23.428], [1.5, 5.594, 14.963], [9.205, 2.777, 24.386], [2.976, 9.848, 20.558], [1.531, 2.852, 24.439], [1.632, 6.278, 24.318], [1.186, 0.861, 22.898], [3.518, 1.771, 17.26], [7.824, 7.351, 19.955], [8.227, 9.664, 14.393], [5.429, 0.532, 18.806], [10.293, 9.957, 22.305], [3.936, 7.897, 22.355], [10.866, 5.84, 20.641], [1.948, 0.938, 20.471], [6.22, 0.164, 24.644], [5.206, 6.109, 18.032], [9.523, 8.045, 21.862], [0.698, 2.809, 20.818], [2.661, 6.52, 20.163], [9.621, 0.729, 18.538], [7.853, 3.064, 17.073], [9.158, 4.803, 16.945], [7.968, 4.42, 23.752], [3.865, 6.001, 16.571], [6.499, 1.045, 22.34], [10.133, 1.058, 14.757], [7.993, 2.701, 15.19], [6.73, 2.859, 24.235], [9.36, 6.153, 23.764], [3.886, 1.047, 22.391], [4.087, 6.135, 24.276], [0.599, 4.466, 16.456], [2.761, 1.243, 24.038], [2.204, 0.183, 15.674], [0.902, 6.885, 18.955], [3.531, 7.743, 14.089], [8.443, 6.441, 14.357], [5.812, 8.529, 13.148], [6.928, 1.43, 11.658], [10.547, 10.332, 16.973], [1.089, 4.623, 18.721], [5.874, 2.491, 20.495], [10.262, 3.78, 14.664], [3.712, 4.66, 14.549], [2.611, 7.969, 16.09], [1.569, 1.417, 16.686], [5.088, 0.181, 15.814], [6.57, 9.587, 17.013], [7.318, 6.643, 11.833], [0.598, 5.183, 12.944], [1.893, 8.306, 18.689], [5.508, 6.781, 20.126], [1.969, 3.019, 15.892], [6.468, 7.462, 15.504], [7.077, 7.361, 18.088], [9.826, 7.647, 19.164], [6.795, 7.023, 13.678], [8.938, 8.387, 16.503], [9.701, 9.658, 15.287], [4.162, 4.539, 19.001]]}, "run_times": ["melt and quench of 2 cells with the learned potential PET-MAD, 64 runs (170 atoms): 2,538 to 6,444 s each on 4 vCPUs (AMD EPYC, Intel Xeon).", "r²SCAN relaxation, 128 runs (170 atoms): 143 to 1,009 s each on 16 vCPUs (AMD EPYC, Intel Xeon).", "HSE06 single point, 4 runs (170 atoms): 505 to 1,265 s each on 16 vCPUs (AMD EPYC, Intel Xeon)."]}